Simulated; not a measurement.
{"formula": "Sr2PdIrO6", "space_group": "C2/m", "property": "surface energy and band edges", "of": {"face": "(0 0 1)", "terminations": ["O, with Sr at 0.29 Å beneath it as cut", "Pd, with O at 1.08 Å beneath it as cut"]}, "method": {"name": "r²SCAN on a slab, with HSE06 for the band edges that are marked so", "program": "dft"}, "notes": ["The cut breaks 7.0 Pd–O (2.00 Å) and 7.0 Sr–O (2.46 Å) bonds per nm², for the two new faces together.", "The slab's two sides differ, so its energy and stress are their means, and any pair of numbers is in the order of the terminations.", "The slab is bare and stoichiometric. A learned potential (PET-OMat) chose its cut and starting positions, from which r²SCAN relaxed it, with its middle held.", "The values leave out spin–orbit coupling.", "The remaining notes are on the crystal's structure and ground state.", "With spin–orbit coupling a gap in r²SCAN is usually too narrow, so it needn't be nearer the real one than the gap without.", "The magnetic orders were compared without spin–orbit coupling, which is strong on Ir, and can change which is lowest.", "r²SCAN can choose the wrong magnetic order, or give one to a crystal that really has none."], "caution": "Some of these results are doubtful; see the notes after them.", "values": {"mean_surface_energy_J_per_m2": null, "ionisation_energy_eV": null, "electron_affinity_eV": null}, "structure": {"cell": {"a": 10.557, "b": 5.388, "c": 5.042, "beta": 109.39}, "sites": [["Sr", "4i", 0.2284, 0, 0.7118], ["Pd", "2a", 0, 0, 0], ["Ir", "2d", 0, 0.5, 0.5], ["O", "4i", 0.326, 0, 0.2273], ["O", "8j", 0.0723, 0.2485, 0.3083]], "relaxed_in": "r²SCAN", "starting_structure": "a calculated one from the Alexandria database", "slab": {"atoms": 100, "thickness_A": 23.8, "surface_cell": {"a": 5.39, "b": 10.56, "gamma": 90.0}}}, "ground_state": {"method": "r²SCAN", "program": "dft", "energy_above_hull_meV_per_atom": 29, "magnetic_order": "antiferromagnetic"}, "notes_on_the_results": {"notes": ["The slab, or the cell that it's set against, may not have kept the crystal's state of spins and orbitals, since the slab has under a quarter of that cell's gap. So its figures are unreliable, and none is given as a value.", "The remaining notes are on the crystal's structure and ground state.", "Without a U, the gap in r²SCAN of a compound with moments on an open d shell can be several times too narrow."], "on_the_method": {"known_error": "None applies, since it gives no value."}}, "run_times": {"this_property": ["The learned potential PET-OMat, first guess at the structure, which DFT may not use (20 atoms): 16 s on 4 vCPUs (AMD EPYC).", "The learned potential PET-OMat, screening and relaxations of candidate slabs, 4 runs: from 73 s (at most 96 atoms, 1 face) to 7.8 min (at most 96 atoms, 11 faces) on 16 vCPUs (AMD EPYC), summing to 18 min.", "r²SCAN relaxation in a fixed cell, 12 runs (spin-polarised, cell with vacuum): from 80 s (60 atoms, 15 k-points, 6 steps) to 8.6 min (100 atoms, 28 k-points, 6 steps) on 16 vCPUs, summing to 46 min.", "r²SCAN single point, 21 runs (spin-polarised): from 21 s (20 atoms, 120 k-points) to 12 min (100 atoms, 66 k-points, cell with vacuum) on 16 vCPUs, summing to 62 min.", "r²SCAN single point with band energies, 5 runs (spin-polarised): from 13 s (20 atoms, 81 k-points, bands at 1 k-point) to 8.3 min (100 atoms, 66 k-points, bands at 18 k-points, cell with vacuum) on 16 vCPUs, summing to 23 min.", "r²SCAN single point with band energies (20 atoms, 24 k-points, bands at 1 k-point, spin-polarised): 25 s on 4 vCPUs (AMD EPYC).", "HSE06 single point with band energies (20 atoms, 24 k-points, bands at 3 k-points, spin-polarised): 56 s on 16 vCPUs (AMD EPYC).", "HSE06 single point, 5 runs (spin-polarised, cell with vacuum): from 4.6 min (60 atoms, 6 k-points) to 17 min (80 atoms, 6 k-points) on 16 vCPUs, summing to 50 min.", "Together these used 54 vCPU-hours.", "These runs were for 5 cuts of its faces together."]}}